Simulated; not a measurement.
{"formula": "HfTi3Pd2", "space_group": "P4mm", "property": "electric field gradients and quadrupole couplings", "method": {"name": "r²SCAN", "program": "our DFT code", "known_error": "In our tests on 74 crystals, 83 quadrupole couplings of various elements lay typically 10% from the measured ones, and within 25% four times in five, though small ones can be far off."}, "notes": ["The gradients are for atoms at rest. Vzz is the tensor's principal value of largest size. A coupling is the size of eQVzz/h, for the isotope's tabulated quadrupole moment Q (Stone, IAEA, INDC(NDS)-0833, 2021). A site's number counts its element's sites in the structure's order.", "Spin–orbit coupling is left out, which can move the gradients at and beside Hf. In our tests it moved some heavy elements' by next to nothing, and Bi's in Bi₂Se₃ by over half."], "caution": "Some of these results are doubtful; see the notes after them.", "values": {"sites": {"Hf": {"Vzz_1e21_V_per_m2": 4.98, "asymmetry": 0.0, "isotope": "177Hf", "quadrupole_coupling_size_MHz": 406, "highest_NQR_line_MHz": 87.0}, "Ti1": {"Vzz_1e21_V_per_m2": 1.87, "asymmetry": 0.0, "Vzz_axis": "along c", "isotope": "49Ti", "quadrupole_coupling_size_MHz": 11.2, "highest_NQR_line_MHz": 2.39}, "Ti2": {"Vzz_1e21_V_per_m2": 1.94, "asymmetry": 0.0, "Vzz_axis": "along c", "isotope": "49Ti", "quadrupole_coupling_size_MHz": 11.6, "highest_NQR_line_MHz": 2.48}, "Ti3": {"Vzz_1e21_V_per_m2": 1.47, "asymmetry": 0.0, "Vzz_axis": "along c", "isotope": "49Ti", "quadrupole_coupling_size_MHz": 8.78, "highest_NQR_line_MHz": 1.88}, "Pd1": {"Vzz_1e21_V_per_m2": -7.56, "asymmetry": 0.0, "isotope": "105Pd", "quadrupole_coupling_size_MHz": 121, "highest_NQR_line_MHz": 36.2}, "Pd2": {"Vzz_1e21_V_per_m2": -6.22, "asymmetry": 0.0, "isotope": "105Pd", "quadrupole_coupling_size_MHz": 99.2, "highest_NQR_line_MHz": 29.8}}}, "structure": {"cell": {"a": 3.134, "c": 10.247}, "sites": [["Hf", "1a", 0, 0, 0], ["Ti", "1a", 0, 0, 0.3346], ["Ti", "1b", 0.5, 0.5, 0.4994], ["Ti", "1b", 0.5, 0.5, 0.8144], ["Pd", "1a", 0, 0, 0.6562], ["Pd", "1b", 0.5, 0.5, 0.1803]], "relaxed_in": "r²SCAN", "starting_structure": "a calculated one from the Open Quantum Materials Database"}, "ground_state": {"method": "r²SCAN", "program": "our DFT code", "energy_above_hull_meV_per_atom": 13, "magnetic_order": "none"}, "notes_on_the_results": {"notes": ["The gradient at Pd1 and Pd2 is what is left of large parts that cancel. In our repeats of gradients over 0.3 × 10²¹ V/m² that passed our other checks, our DFT code's and VASP's sizes differed by over a quarter at 3 of 36 sites of Pd and 12 of 55 of Pt.", "At Hf, Pd1 and Pd2, a coarser mesh of k-points may change the gradient by up to a quarter, or by 0.04 × 10²¹ V/m² where it is small."]}, "run_times": {"this_property": ["Our DFT code, r²SCAN single point with electric field gradients (6 atoms, 3,920 k-points): 24 s on 16 vCPUs (AMD EPYC).", "Our DFT code, r²SCAN single point with electric field gradients (6 atoms, 1,800 k-points): 44 s on 4 vCPUs (AMD EPYC).", "Together these used 9.3 vCPU-minutes."]}}